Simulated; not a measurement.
{"subject": "Diffusion of Ar along the Σ3 (111)[1-10] symmetric tilt boundary of Cu (fcc)", "series": ["Solutes and the host's own atoms diffusing along the Σ3 (111)[1-10] symmetric tilt boundary of Cu (fcc), in which the moving element changes", "Diffusion of Ar along grain boundaries of Cu (fcc), in which the boundary changes", "Diffusion of Ar along the Σ3 (111)[1-10] symmetric tilt boundary of metals, in which the host changes"], "method": "Plane-wave PAW r²SCAN, at a cutoff of 450 eV, with no spin–orbit coupling, zero-point energy, tunnelling or entropy. The periodic cell has 144 sites and one defect, 8.8 Å from its images. Its size is fixed, as are the atoms at its second boundary, 12.4 Å away. The perfect crystal's cell has 108 sites, and meshes that are about as dense. A learned potential proposed the defect's forms and the hops between them, some of several atoms at once, within about 4.5 Å of the boundary. An optimiser of ours then relaxed on r²SCAN's forces the forms that might be lowest, and the forms and saddles of the lowest routes, aiming at 0.03 eV/Å, on 6 k-points and with a Gaussian smearing of 0.25 eV. Those runs had no spin. Hops in which atoms pass from site to site in a ring round the cell were left out. Each relaxed hop was traced from end to end, in steps that move no atom by more than about 1 Å, so a short one may have no points but its ends and its top. No frequencies were calculated. Each energy is a single point on 35 k-points, with a search for lower electronic states, extrapolated from a smearing of 0.15 eV. There the program solves a few k-points and interpolates to the rest, and the search's trials take a coarser mesh. The other methods are such single points on r²SCAN's deciding structures, on 35 k-points, scaled to their own volume of Cu: PBEsol (360 eV, lengths × 0.9964) and RPBE (360 eV, lengths × 1.0269). Lengths, charges and moments are r²SCAN's. A route is a chain of hops that carries Ar on without end, at least partly along the named direction, and its migration barrier is its highest point over that defect's lowest form. A guest and its vacancy or extra atom travel together, within about half the cell's width, so routes on which they part are left out. Each activation energy counts from the lowest state in its own cell, so where the boundary binds the mover it can have a higher one than the crystal and still carry more. An activation energy adds the cost of forming that defect from the lowest state of Ar in the same cell, with the host's atoms taken from or given to the perfect crystal.", "known_errors": "In random cases without a gap, a second search, twice as hard and on another potential, changed the easiest direction's value by 0.03 eV on average (2% of the mean value), and by over 0.1 eV in 4 of 32, and the other direction's by 0.02 eV on average (1% of the mean value), and by over 0.1 eV in 3 of 32. In tests, mostly of metals' grain boundaries, a new search in a cell of about twice the area changed the easiest direction's value by 0.15 eV on average (8% of the mean value), and by over 0.1 eV in 7 of 12, and the other direction's by 0.13 eV on average (6% of the mean value), and by over 0.1 eV in 3 of 11. One ordered boundary or interface at 0 K isn't a real one, which is more disordered and has many routes.", "lab_check": "This sort missed its lab check, of activation energies in metals. Differences between guests in one metal were off by 0.41 eV, or 148% of their measured size. Differences between metals' self-diffusion were off by 0.50 eV, or 54% of their measured size. Most guests' measurements are of the triple product, which includes segregation, and were compared with the route's top over the guest in the perfect crystal. The median of three of our higher-energy boundaries stood for a polycrystal. Each was taken in its easiest direction, though a real polycrystal needs the harder ones too.", "clean_boundary": {"method": "r²SCAN", "crystal": "fcc", "sigma": 3, "disorientation_deg": 60.0, "energy_J_m2": 0.024, "excess_volume_A": -0.0, "work_of_separation_J_m2": 3.15, "roomiest_hole_radius_A": 1.79, "roomiest_hole_radius_in_the_bulk_A": 1.79, "repeat_in_coincidence_cells": 1, "found_by": "A search of 3,379 trials on interatomic potentials, ranked by the learned PET-MAD, varied the grains' slide, the boundary's number of atoms and its repeat, at the crystal's composition. r²SCAN relaxed the lowest candidates, and this is the lowest of those that ended soundly, or the simplest that ties with it."}, "in_the_perfect_crystal": [{"defect": "Ar on a site", "searched": {"PET-MAD": {"starts": 5, "forms": 1}, "r²SCAN": {"forms": 1}}, "forms": [{"form": "A", "Ar": {"neighbours_A": {"Cu": [2.67, 2.67, 2.67, 2.67, 2.67, 2.67, 2.67, 2.67, 2.67, 2.67, 2.67, 2.67]}, "next_atom_beyond_those_A": 3.57, "Voronoi_volume_A3": 13.4, "from_the_nearest_Cu_site_A": 0.01, "Bader_charge_e": -0.15}, "over_the_lowest_form_eV": {"r²SCAN": 0.0}}], "lowest_form_over_the_lowest_state_of_Ar_here_eV": {"r²SCAN": 0.01, "PBEsol": 0.0, "RPBE": 0.03}}, {"defect": "Ar in place of Cu, with one Cu vacancy", "searched": {"PET-MAD": {"starts": 20, "forms": 5, "paths": 7}, "r²SCAN": {"forms": 2, "paths": 1}}, "forms": [{"form": "A", "Ar": {"neighbours_A": {"Cu": [2.44, 2.44, 2.44, 2.44]}, "next_atom_beyond_those_A": 2.89, "Voronoi_volume_A3": 16.1, "from_the_nearest_Cu_site_A": 1.26, "Bader_charge_e": -0.11}, "emptiest_Cu_site_before_it_was_emptied": {"neighbours_A": {"Cu": [2.53, 2.53, 2.53, 2.53, 2.53, 2.53, 2.53, 2.53, 2.53, 2.53, 2.53, 2.53]}, "next_atom_beyond_those_A": 3.58, "Voronoi_volume_A3": 11.4}, "nearest_atom_to_that_site_now_A": 1.27, "Ar_to_that_A": 1.27, "over_the_lowest_form_eV": {"r²SCAN": 0.0}}, {"form": "B", "Ar": {"neighbours_A": {"Cu": [2.66, 2.66, 2.66, 2.66, 2.67, 2.67, 2.67, 2.67, 2.68, 2.68, 2.7, 2.7]}, "next_atom_beyond_those_A": 3.56, "Voronoi_volume_A3": 13.5, "from_the_nearest_Cu_site_A": 0.01, "Bader_charge_e": -0.15}, "emptiest_Cu_site_before_it_was_emptied": {"neighbours_A": {"Cu": [2.53, 2.53, 2.53, 2.53, 2.53, 2.53, 2.53, 2.53, 2.53, 2.53, 2.53, 2.53]}, "next_atom_beyond_those_A": 3.58, "Voronoi_volume_A3": 11.4}, "nearest_atom_to_that_site_now_A": 2.37, "Ar_to_that_A": 4.37, "over_the_lowest_form_eV": {"r²SCAN": 1.13}}], "lowest_form_over_the_lowest_state_of_Ar_here_eV": {"r²SCAN": 0.0, "PBEsol": 0.14, "RPBE": 0.0}, "main_hops": [{"hop": 1, "between_forms": ["A", "B"], "atoms_that_move_A": [["Cu", 2.38], ["Ar", 1.26]], "Ar_at_the_top": {"neighbours_A": {"Cu": [2.51, 2.53, 2.57, 2.64, 2.66, 2.73, 2.78, 2.8, 2.81, 2.83, 2.87, 2.93]}, "next_atom_beyond_those_A": 3.3, "Voronoi_volume_A3": 14.1, "Bader_charge_e": -0.14}, "top_over_its_two_ends_eV": {"r²SCAN": [1.31, 0.18]}, "top_over_the_lowest_form_eV": {"r²SCAN": 1.31}}], "lowest_route_in_any_direction": {"hops_in_a_repeat": 4, "repeat_A": 2.53, "highest_hop": 1, "migration_barrier_eV": {"r²SCAN": 1.31, "PBEsol": 1.3, "RPBE": 1.14}}}, {"defect": "Ar as an interstitial, or on a site beside an interstitial Cu atom", "not_calculated": "The learned potential put this defect's forms, and any routes that it found, over 1 eV above another's."}], "at_the_boundary": [{"defect": "Ar on a site", "searched": {"PET-MAD": {"starts": 15, "forms": 3}, "r²SCAN": {"forms": 3}}, "forms": [{"form": "A", "Ar": {"height_A": 2.04, "neighbours_A": {"Cu": [2.64, 2.64, 2.64, 2.64, 2.65, 2.65, 2.67, 2.67, 2.68, 2.69, 2.7, 2.7]}, "next_atom_beyond_those_A": 3.56, "Voronoi_volume_A3": 13.3, "from_the_nearest_Cu_site_A": 0.03, "Bader_charge_e": -0.15}, "over_the_lowest_form_eV": {"r²SCAN": 0.0}}, {"form": "B", "Ar": {"height_A": 4.1, "neighbours_A": {"Cu": [2.64, 2.64, 2.64, 2.65, 2.65, 2.65, 2.67, 2.68, 2.68, 2.69, 2.69, 2.69]}, "next_atom_beyond_those_A": 3.56, "Voronoi_volume_A3": 13.3, "from_the_nearest_Cu_site_A": 0.03, "Bader_charge_e": -0.15}, "over_the_lowest_form_eV": {"r²SCAN": 0.06}}], "lowest_form_over_the_lowest_state_of_Ar_here_eV": {"r²SCAN": 0.07, "PBEsol": 0.0, "RPBE": 0.09}}, {"defect": "Ar in place of Cu, with one Cu vacancy", "searched": {"PET-MAD": {"starts": 59, "forms": 25, "paths": 72}, "r²SCAN": {"forms": 7, "paths": 2, "further_tops_looked_at": 3}}, "forms": [{"form": "A", "Ar": {"height_A": 0.0, "neighbours_A": {"Cu": [2.43, 2.44, 2.44, 2.44]}, "next_atom_beyond_those_A": 2.93, "Voronoi_volume_A3": 16.2, "from_the_nearest_Cu_site_A": 1.26, "Bader_charge_e": -0.11}, "emptiest_Cu_site_before_it_was_emptied": {"height_A": 0.0, "neighbours_A": {"Cu": [2.53, 2.53, 2.53, 2.53, 2.53, 2.53, 2.53, 2.53, 2.53, 2.53, 2.53, 2.53]}, "next_atom_beyond_those_A": 3.58, "Voronoi_volume_A3": 11.4}, "nearest_atom_to_that_site_now_A": 1.27, "Ar_to_that_A": 1.27, "over_the_lowest_form_eV": {"r²SCAN": 0.0}}, {"form": "B", "Ar": {"height_A": 1.03, "neighbours_A": {"Cu": [2.44, 2.44, 2.45, 2.46]}, "next_atom_beyond_those_A": 2.88, "Voronoi_volume_A3": 16.0, "from_the_nearest_Cu_site_A": 1.26, "Bader_charge_e": -0.12}, "emptiest_Cu_site_before_it_was_emptied": {"height_A": 2.07, "neighbours_A": {"Cu": [2.53, 2.53, 2.53, 2.53, 2.53, 2.53, 2.53, 2.53, 2.53, 2.53, 2.53, 2.53]}, "next_atom_beyond_those_A": 3.57, "Voronoi_volume_A3": 11.4}, "nearest_atom_to_that_site_now_A": 1.28, "Ar_to_that_A": 1.28, "over_the_lowest_form_eV": {"r²SCAN": 0.02}}, {"form": "C", "Ar": {"height_A": 4.11, "neighbours_A": {"Cu": [2.43, 2.43, 2.44, 2.45]}, "next_atom_beyond_those_A": 2.91, "Voronoi_volume_A3": 16.1, "from_the_nearest_Cu_site_A": 1.26, "Bader_charge_e": -0.11}, "emptiest_Cu_site_before_it_was_emptied": {"height_A": 4.13, "neighbours_A": {"Cu": [2.53, 2.53, 2.53, 2.53, 2.53, 2.53, 2.53, 2.53, 2.53, 2.53, 2.53, 2.53]}, "next_atom_beyond_those_A": 3.57, "Voronoi_volume_A3": 11.4}, "nearest_atom_to_that_site_now_A": 1.27, "Ar_to_that_A": 1.27, "over_the_lowest_form_eV": {"r²SCAN": 0.06}}, {"form": "D", "Ar": {"height_A": 0.0, "neighbours_A": {"Cu": [2.63, 2.64, 2.67, 2.67, 2.67, 2.67, 2.68, 2.68, 2.68, 2.68, 2.69, 2.69]}, "next_atom_beyond_those_A": 3.56, "Voronoi_volume_A3": 13.5, "from_the_nearest_Cu_site_A": 0.04, "Bader_charge_e": -0.15}, "emptiest_Cu_site_before_it_was_emptied": {"height_A": 0.0, "neighbours_A": {"Cu": [2.53, 2.53, 2.53, 2.53, 2.53, 2.53, 2.53, 2.53, 2.53, 2.53, 2.53, 2.53]}, "next_atom_beyond_those_A": 3.58, "Voronoi_volume_A3": 11.4}, "nearest_atom_to_that_site_now_A": 2.36, "Ar_to_that_A": 4.34, "over_the_lowest_form_eV": {"r²SCAN": 1.19}}], "lowest_form_over_the_lowest_state_of_Ar_here_eV": {"r²SCAN": 0.0, "PBEsol": 0.11, "RPBE": 0.0}, "main_hops": [{"hop": 1, "between_forms": ["A", "D"], "atoms_that_move_A": [["Cu", 2.36], ["Ar", 1.22]], "Ar_at_the_top": {"height_A": 0.0, "neighbours_A": {"Cu": [2.47, 2.54, 2.54, 2.63, 2.74, 2.74, 2.77, 2.78, 2.8, 2.83, 2.83, 2.95]}, "next_atom_beyond_those_A": 3.39, "Voronoi_volume_A3": 14.0, "Bader_charge_e": -0.14}, "top_over_its_two_ends_eV": {"r²SCAN": [1.27, 0.09]}, "top_over_the_lowest_form_eV": {"r²SCAN": 1.27}}], "lowest_route_along_[1-10]": {"highest_hop": 1, "migration_barrier_eV": {"r²SCAN": 1.27, "PBEsol": 1.25, "RPBE": 1.11}}, "lowest_route_along_[11-2]": {"highest_hop": 1, "migration_barrier_eV": {"r²SCAN": 1.27, "PBEsol": 1.25, "RPBE": 1.11}}}, {"defect": "Ar as an interstitial, or on a site beside an interstitial Cu atom", "not_calculated": "The learned potential put this defect's forms, and any routes that it found, over 1 eV above another's."}], "result": {"in the perfect crystal": {"carried_in_r²SCAN_by": "Ar in place of Cu, with one Cu vacancy", "activation_energy_eV": {"r²SCAN": 1.31, "PBEsol": 1.44, "RPBE": 1.14}}, "along [1-10]": {"carried_in_r²SCAN_by": "Ar in place of Cu, with one Cu vacancy", "activation_energy_eV": {"r²SCAN": 1.27, "PBEsol": 1.36, "RPBE": 1.11}}, "along [11-2]": {"carried_in_r²SCAN_by": "Ar in place of Cu, with one Cu vacancy", "activation_energy_eV": {"r²SCAN": 1.27, "PBEsol": 1.36, "RPBE": 1.11}}, "segregation_energy_eV_negative_if_bound": {"r²SCAN": -0.01, "PBEsol": 0.04, "RPBE": -0.01}, "easiest_top_over_the_lowest_state_in_the_perfect_crystal_eV": {"r²SCAN": 1.26, "PBEsol": 1.39, "RPBE": 1.1}, "easiest_direction_less_the_perfect_crystal_eV": {"r²SCAN": -0.04, "PBEsol": -0.08, "RPBE": -0.03}, "agreement": "In PBEsol the activation energy is lower along the boundary. In r²SCAN and RPBE the difference is within 0.05 eV of zero. They span 0.05 eV, or 62% of the largest.", "with_the_segregation_energy_counted": {"about": "That difference plus the segregation energy is the change in the activation energy of the flux of Ar, while it's dilute and in equilibrium with the perfect crystal. A strongly bound one soon fills its sites, and then gains less.", "easiest_direction_less_the_perfect_crystal_eV": {"r²SCAN": -0.05, "PBEsol": -0.05, "RPBE": -0.04}, "agreement": "In r²SCAN, PBEsol and RPBE the difference is within 0.05 eV of zero."}, "log10_rates": {"about": "The common logarithm of (kT/h) exp(−E/kT), per second, with that activation energy as E. The prefactor is assumed, and entropies and correlation are left out, so it may be off by a few powers of ten.", "at_100_C": {"easiest direction": {"r²SCAN": -4.3, "PBEsol": -5.5, "RPBE": -2.1, "spread": 3.4}, "perfect crystal": {"r²SCAN": -4.8, "PBEsol": -6.6, "RPBE": -2.5, "spread": 4.1}}, "at_400_C": {"easiest direction": {"r²SCAN": 3.6, "PBEsol": 3.0, "RPBE": 4.8, "spread": 1.8}, "perfect crystal": {"r²SCAN": 3.3, "PBEsol": 2.4, "RPBE": 4.6, "spread": 2.2}}}}, "structures": {"of": "Ar in place of Cu, with one Cu vacancy, at the boundary, relaxed in r²SCAN", "cell_A": [[7.5851, -4.3793, 0.0], [7.5851, 4.3793, 0.0], [0.0, 0.0, 24.7719]], "boundary_at_z_A": 12.39, "symbols": "Cu Cu Cu Cu Cu Cu Cu Cu Cu Cu Cu Cu Cu Cu Cu Cu Cu Cu Cu Cu Cu Cu Cu Cu Cu Cu Cu Cu Cu Cu Cu Cu Cu Cu Cu Cu Cu Cu Cu Cu Cu Cu Cu Cu Cu Cu Cu Cu Cu Cu Cu Cu Cu Cu Cu Cu Cu Cu Cu Cu Cu Cu Cu Cu Cu Cu Cu Cu Cu Cu Cu Cu Cu Cu Cu Cu Cu Cu Cu Cu Cu Cu Cu Cu Cu Cu Cu Cu Cu Cu Cu Cu Cu Cu Cu Cu Cu Cu Cu Cu Cu Cu Cu Cu Cu Cu Cu Cu Cu Cu Cu Cu Cu Cu Cu Cu Cu Cu Cu Cu Cu Cu Cu Cu Cu Cu Cu Cu Cu Cu Cu Cu Cu Cu Cu Cu Cu Cu Cu Cu Cu Cu Ar", "lowest_form_A": [[1.26, 0.0, 0.0], [3.79, -0.0, 0.0], [5.06, 2.19, 0.0], [5.06, -2.19, 0.0], [6.32, -0.0, 0.0], [7.58, 2.19, 0.0], [7.58, -2.19, 0.0], [8.85, 0.0, 0.0], [10.11, 2.19, 0.0], [10.11, -2.19, 0.0], [11.38, -0.0, 0.0], [13.91, -0.0, 0.0], [1.26, 1.46, 2.06], [2.52, 0.73, 4.11], [1.26, -0.0, 6.16], [1.22, 1.48, 8.18], [2.52, 0.8, 10.06], [2.52, 0.8, 14.71], [1.22, 1.48, 16.6], [1.26, -0.0, 18.61], [2.52, 0.73, 20.67], [1.26, 1.46, 22.72], [3.79, 1.46, 2.06], [5.05, 0.73, 4.11], [3.79, 0.0, 6.16], [3.82, 1.48, 8.18], [5.04, 0.74, 10.29], [5.04, 0.74, 14.48], [3.82, 1.48, 16.6], [3.79, 0.0, 18.61], [5.05, 0.73, 20.66], [3.79, 1.46, 22.72], [5.06, 3.65, 2.06], [6.32, 2.92, 4.12], [5.06, 2.2, 6.16], [5.06, 3.66, 8.24], [6.32, 2.94, 10.32], [5.07, 2.23, 12.39], [6.32, 2.94, 14.45], [5.06, 3.66, 16.53], [5.06, 2.2, 18.61], [6.32, 2.92, 20.66], [5.06, 3.65, 22.71], [5.05, -0.73, 2.06], [6.31, -1.46, 4.12], [5.05, -2.18, 6.18], [5.05, -0.72, 8.24], [6.3, -1.44, 10.32], [5.04, -2.17, 12.39], [6.3, -1.44, 14.45], [5.05, -0.72, 16.53], [5.04, -2.18, 18.6], [6.31, -1.46, 20.66], [5.05, -0.73, 22.71], [6.32, 1.46, 2.06], [7.58, 0.73, 4.12], [6.31, 0.01, 6.18], [6.33, 1.48, 8.24], [7.56, 0.74, 10.31], [6.22, 0.03, 12.39], [7.56, 0.74, 14.46], [6.33, 1.48, 16.54], [6.31, 0.01, 18.59], [7.58, 0.73, 20.65], [6.32, 1.46, 22.71], [7.58, 3.65, 2.06], [8.85, 2.92, 4.11], [7.59, 2.19, 6.18], [7.58, 3.66, 8.24], [8.83, 2.88, 10.26], [7.58, 2.21, 12.39], [8.83, 2.88, 14.52], [7.58, 3.66, 16.53], [7.59, 2.19, 18.59], [8.85, 2.92, 20.66], [7.58, 3.65, 22.71], [7.58, -0.73, 2.06], [8.84, -1.46, 4.11], [7.57, -2.18, 6.16], [7.57, -0.72, 8.24], [8.82, -1.46, 10.3], [7.55, -2.15, 12.39], [8.82, -1.46, 14.48], [7.56, -0.72, 16.53], [7.57, -2.18, 18.61], [8.84, -1.46, 20.66], [7.58, -0.73, 22.71], [8.85, 1.46, 2.06], [10.11, 0.73, 4.12], [8.84, -0.01, 6.17], [8.85, 1.44, 8.22], [10.1, 0.7, 10.3], [8.74, 0.03, 12.39], [10.11, 0.7, 14.48], [8.84, 1.44, 16.55], [8.84, -0.01, 18.6], [10.11, 0.73, 20.66], [8.85, 1.46, 22.71], [10.11, 3.65, 2.06], [11.37, 2.92, 4.11], [10.11, 2.18, 6.17], [10.11, 3.63, 8.2], [11.38, 2.88, 10.25], [10.1, 2.0, 12.39], [11.38, 2.88, 14.52], [10.11, 3.63, 16.57], [10.11, 2.18, 18.61], [11.37, 2.92, 20.66], [10.11, 3.65, 22.72], [10.11, -0.73, 2.06], [11.38, -1.46, 4.11], [10.11, -2.19, 6.16], [10.11, -0.74, 8.24], [11.39, -1.46, 10.3], [10.1, -1.9, 12.39], [11.39, -1.46, 14.48], [10.11, -0.74, 16.54], [10.11, -2.19, 18.62], [11.38, -1.46, 20.66], [10.11, -0.73, 22.72], [11.38, 1.46, 2.06], [12.64, 0.73, 4.12], [11.38, -0.01, 6.17], [11.37, 1.44, 8.22], [12.66, 0.74, 10.31], [11.47, 0.03, 12.39], [12.66, 0.74, 14.46], [11.37, 1.44, 16.55], [11.38, -0.01, 18.6], [12.64, 0.73, 20.65], [11.38, 1.46, 22.71], [13.9, 1.46, 2.06], [15.17, 0.73, 4.11], [13.91, 0.01, 6.18], [13.89, 1.48, 8.24], [15.17, 0.74, 10.3], [13.99, 0.03, 12.39], [15.17, 0.74, 14.48], [13.89, 1.48, 16.54], [13.91, 0.01, 18.6], [15.17, 0.73, 20.66], [13.9, 1.46, 22.71], [2.52, 0.05, 12.39]], "top_of_the_easiest_route_A": [[1.26, 0.0, 0.0], [3.79, 0.0, 0.0], [5.06, 2.19, 0.0], [5.06, -2.19, 0.0], [6.32, 0.0, 0.0], [7.58, 2.19, 0.0], [7.58, -2.19, 0.0], [8.85, 0.0, 0.0], [10.11, 2.19, 0.0], [10.11, -2.19, 0.0], [11.38, 0.0, 0.0], [13.91, 0.0, 0.0], [1.26, 1.46, 2.06], [2.53, 0.73, 4.11], [1.26, 0.0, 6.16], [1.24, 1.47, 8.21], [2.58, 0.78, 10.12], [2.58, 0.77, 14.65], [1.25, 1.47, 16.57], [1.26, 0.0, 18.62], [2.53, 0.73, 20.67], [1.26, 1.46, 22.71], [3.79, 1.46, 2.06], [5.06, 0.74, 4.12], [3.79, 0.01, 6.16], [3.83, 1.48, 8.19], [5.06, 0.72, 10.33], [5.06, 0.72, 14.45], [3.83, 1.48, 16.58], [3.79, 0.0, 18.61], [5.06, 0.74, 20.66], [3.79, 1.46, 22.72], [5.06, 3.65, 2.06], [6.32, 2.93, 4.12], [5.07, 2.2, 6.17], [5.06, 3.66, 8.25], [6.33, 2.94, 10.33], [5.08, 2.14, 12.39], [6.33, 2.94, 14.44], [5.06, 3.67, 16.53], [5.07, 2.2, 18.61], [6.32, 2.93, 20.66], [5.06, 3.65, 22.71], [5.06, -0.73, 2.06], [6.32, -1.45, 4.12], [5.05, -2.18, 6.17], [5.05, -0.72, 8.24], [6.27, -1.43, 10.35], [4.35, -0.57, 12.39], [6.27, -1.43, 14.42], [5.05, -0.72, 16.53], [5.04, -2.18, 18.6], [6.32, -1.45, 20.65], [5.06, -0.73, 22.71], [6.32, 1.46, 2.06], [7.58, 0.73, 4.12], [6.32, 0.01, 6.18], [6.33, 1.48, 8.25], [7.6, 0.74, 10.29], [6.51, 0.09, 12.39], [7.6, 0.74, 14.48], [6.32, 1.48, 16.52], [6.32, 0.01, 18.59], [7.58, 0.73, 20.66], [6.32, 1.46, 22.71], [7.58, 3.65, 2.06], [8.85, 2.92, 4.11], [7.58, 2.19, 6.17], [7.58, 3.66, 8.22], [8.85, 2.87, 10.2], [7.63, 2.2, 12.39], [8.85, 2.87, 14.58], [7.58, 3.66, 16.55], [7.58, 2.19, 18.6], [8.85, 2.92, 20.66], [7.58, 3.65, 22.71], [7.58, -0.73, 2.06], [8.85, -1.46, 4.11], [7.58, -2.18, 6.17], [7.57, -0.73, 8.25], [8.82, -1.47, 10.32], [7.47, -2.13, 12.39], [8.82, -1.47, 14.46], [7.57, -0.73, 16.52], [7.57, -2.18, 18.6], [8.85, -1.46, 20.66], [7.58, -0.73, 22.71], [8.85, 1.46, 2.06], [10.11, 0.73, 4.11], [8.84, -0.01, 6.17], [8.85, 1.43, 8.2], [10.13, 0.71, 10.29], [8.9, 0.01, 12.39], [10.13, 0.71, 14.48], [8.85, 1.43, 16.58], [8.84, -0.01, 18.61], [10.11, 0.73, 20.66], [8.85, 1.46, 22.71], [10.11, 3.65, 2.06], [11.38, 2.92, 4.11], [10.11, 2.19, 6.16], [10.11, 3.64, 8.18], [11.35, 2.89, 10.24], [10.25, 2.03, 12.39], [11.35, 2.89, 14.54], [10.11, 3.64, 16.59], [10.11, 2.19, 18.62], [11.37, 2.92, 20.66], [10.11, 3.65, 22.72], [10.11, -0.73, 2.06], [11.38, -1.46, 4.11], [10.11, -2.19, 6.16], [10.1, -0.74, 8.24], [11.4, -1.45, 10.3], [10.19, -2.01, 12.39], [11.4, -1.45, 14.48], [10.1, -0.74, 16.53], [10.11, -2.19, 18.61], [11.38, -1.46, 20.66], [10.11, -0.73, 22.71], [11.38, 1.46, 2.06], [12.64, 0.73, 4.12], [11.37, -0.0, 6.17], [11.37, 1.45, 8.22], [12.64, 0.76, 10.33], [11.47, -0.0, 12.39], [12.64, 0.76, 14.44], [11.37, 1.45, 16.55], [11.37, -0.0, 18.6], [12.64, 0.74, 20.65], [11.38, 1.46, 22.71], [13.9, 1.46, 2.06], [15.16, 0.74, 4.11], [13.9, 0.01, 6.18], [13.88, 1.49, 8.23], [15.11, 0.77, 10.24], [13.88, 0.04, 12.39], [15.1, 0.77, 14.53], [13.88, 1.49, 16.54], [13.9, 0.01, 18.59], [15.16, 0.74, 20.66], [13.9, 1.46, 22.71], [1.66, 0.08, 12.39]]}, "run_times": ["search for forms and paths on the learned potential PET-MAD, 12 runs (107 to 144 atoms): 2 to 4,745 s each on 8 vCPUs (AMD EPYC, Intel Xeon).", "search for forms and paths on the learned potential PET-MAD, 2 runs (143 to 145 atoms): 476 to 5,810 s each on 16 vCPUs (AMD EPYC).", "force constants on the learned potential PET-MAD, from which DFT's optimiser starts, 6 runs (143 to 144 atoms): 46 to 96 s each on 8 vCPUs (AMD EPYC, Intel Xeon).", "r²SCAN relaxations of forms, paths and saddles in the DFT code, 7 runs (143 to 144 atoms): 11 to 48 s each on one H100.", "r²SCAN single point, with a search for lower electronic states, in the DFT code, 11 runs (107 to 144 atoms): 32 to 49 s each on one H100.", "PBEsol stresses of the perfect crystal, for its lattice, in the DFT code (1 atoms): 4 s on 16 vCPUs (AMD EPYC).", "PBEsol single point, with a search for lower electronic states, in the DFT code, 4 runs (143 to 144 atoms): 23 to 31 s each on one H100.", "RPBE stresses of the perfect crystal, for its lattice, in the DFT code (1 atoms): 5 s on 16 vCPUs (AMD EPYC).", "RPBE single point, with a search for lower electronic states, in the DFT code, 4 runs (143 to 144 atoms): 24 to 32 s each on one H100.", "r²SCAN single point, with a search for lower electronic states, in the DFT code, 2 runs (108 to 144 atoms): 371 to 880 s each on 16 vCPUs (AMD EPYC).", "PBEsol single point, with a search for lower electronic states, in the DFT code (144 atoms): 567 s on 16 vCPUs (AMD EPYC).", "RPBE single point, with a search for lower electronic states, in the DFT code (144 atoms): 441 s on 16 vCPUs (AMD EPYC).", "r²SCAN relaxations of forms, paths and saddles in the DFT code, 4 runs (107 to 108 atoms): 208 to 476 s each on 8 vCPUs (AMD EPYC 9755).", "PBEsol single point, with a search for lower electronic states, in the DFT code, 4 runs (107 to 108 atoms): 311 to 699 s each on 8 vCPUs (AMD EPYC, AMD EPYC 9755).", "RPBE single point, with a search for lower electronic states, in the DFT code, 4 runs (107 to 108 atoms): 339 to 741 s each on 8 vCPUs (AMD EPYC, AMD EPYC 9755)."]}